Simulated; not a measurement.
{"formula": "La6RuPt2", "space_group": "P2_1/c", "property": "Mössbauer parameters", "of": {"nucleus": "99Ru"}, "method": {"name": "r²SCAN", "program": "dft", "known_error": "In our tests its isomer shifts missed 11 measured ones by 0.06 mm/s on average, of a range of 1.9."}, "notes": ["The parameters are for atoms at rest. Velocities are for the γ ray of 89.4 keV. The coupling is eQVzz, for the excited level's tabulated quadrupole moment Q of +231 mb (Stone, IAEA, INDC(NDS)-0833, 2021).", "The isomer shift is against Ru metal, from the density at the nucleus by a straight line that is fitted to the measured shifts of 11 sites. Four of those are complex ions, which we calculated in salts of our own choice. We haven't compared this nucleus's calculated couplings with measured ones.", "Spin–orbit coupling is left out, which can move the gradients at and beside Pt. In our tests it moved some heavy elements' by next to nothing, and Bi's in Bi₂Se₃ by over half."], "values": {"sites": {"Ru": {"isomer_shift_mm_per_s": 0.46, "quadrupole_coupling_mm_per_s": 0.17, "Vzz_1e21_V_per_m2": 2.19, "asymmetry": 0.76, "Vzz_axis": "at 21° to its shortest bond (to La)"}}}, "structure": {"cell": {"a": 7.012, "b": 7.537, "c": 12.254, "beta": 119.65}, "sites": [["La", "4e", 0.0828, 0.0563, 0.2456], ["La", "4e", 0.2564, 0.6847, 0.0815], ["La", "4e", 0.3817, 0.1829, 0.0652], ["Ru", "2a", 0, 0, 0], ["Pt", "4e", 0.33, 0.1086, 0.7803]], "relaxed_in": "r²SCAN", "starting_structure": "a calculated one from the Alexandria database"}, "ground_state": {"method": "r²SCAN", "program": "dft", "energy_above_hull_meV_per_atom": 25, "magnetic_order": "none"}, "notes_on_the_results": {"notes": ["By Löwdin's projections, Ru's d orbitals hold 7.55 electrons, and dxy + dx²−y² − (dxz + dyz)/2 − dz² is −0.02, with z along the axis of Vzz. These counts move charge from anions to cations, so they compare only between sites with like neighbours, and to about 0.03 electron. A positive imbalance makes Vzz more positive, but uneven p orbitals, which aren't counted, often outweigh it."]}, "run_times": {"this_property": ["r²SCAN single point with electric field gradients, 2 runs (18 atoms): 38 s (168 k-points) and 46 s (336 k-points) on 16 vCPUs (AMD EPYC).", "r²SCAN single point (18 atoms, 168 k-points): 61 s on 16 vCPUs (AMD EPYC).", "Together these used 39 vCPU-minutes."]}}